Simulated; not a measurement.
{"formula": "Bi2SeS2", "space_group": "Immm", "property": "large polarons", "method": {"name": "r²SCAN+rVV10, by Fröhlich's model and Feynman's solution of it, from the band masses, the Born charges and the vibrations at Γ, with the response to a field in r²SCAN", "program": "dft", "known_error": "In our tests on six simple semiconductors and halides, the electrons' coupling lay within 20% of the value that follows from measurements in five (listed by Devreese, arXiv:cond-mat/0004497) and was half of it in CuCl (whose measured phonon we took from memory), and holes, edges of d or f bands and compounds of Pb, Bi or Po weren't tested."}, "notes": ["Spin–orbit coupling is left out. Where an edge is made of the levels of Bi or Se, other than s levels, it can change that carrier's mass severalfold, and the other values change with the mass.", "Masses are in electron masses, at the polar phonons' energy from each band edge, and α is the Fröhlich coupling. The model leaves out short-range forces, which can trap a carrier whatever its α.", "Here k is in the reciprocal vectors of the cell that is given.", "The remaining notes are on the crystal's structure and ground state.", "The ground state's two gaps alone don't show whether spin–orbit coupling has inverted the bands.", "Without spin–orbit coupling, the gap in r²SCAN+rVV10 of a compound of Pb, Bi or Po can be far wider than the real one, as it is in PbTe and Bi₂Te₃.", "With spin–orbit coupling a gap in r²SCAN+rVV10 is usually too narrow, unless the bands are inverted, so it needn't be nearer the real one than the gap without."], "caution": "Some of these results are doubtful; see the notes after them.", "structure": {"cell": {"a": 4.083, "b": 5.559, "c": 12.976}, "sites": [["Bi", "4i", 0, 0, 0.1607], ["Se", "2b", 0, 0.5, 0.5], ["S", "4j", 0.5, 0, 0.3082]], "relaxed_in": "r²SCAN+rVV10", "starting_structure": "a calculated one from the Alexandria database"}, "values": {"electron_frohlich_coupling": null, "electron_polaron_binding_meV": null, "electron_polaron_mass_m_e": null, "hole_frohlich_coupling": null, "hole_polaron_binding_meV": null, "hole_polaron_mass_m_e": null, "mean_longitudinal_polar_phonon_meV": null}, "ground_state": {"method": "r²SCAN+rVV10", "program": "dft", "energy_above_hull_meV_per_atom": 81, "magnetic_order": "none"}, "notes_on_the_results": {"notes": ["A polar vibration is so soft that the coupling depends on small errors in the forces. The lowest polar one lies at 6i cm⁻¹, and its kinetic energy is 83% Se. Adding (2.5 meV)² to the square of each vibration's energy changes the coupling by more than our limit of 8%.", "ε∞ is 14.70 and ε₀ is too large to be sure of, and 1/ε∞ − 1/ε₀, as a mean over directions, is 0.0667. The longitudinal polar modes that screen most lie between 13 and 32 meV. Of all this, only ε∞ counts as a value.", "Electrons, at the zone-boundary point k = (0.5, 0.5, 0): the conductivity mass is 0.16, and α uses ⟨√m⟩² = 0.21. Summed over the polar modes, α is 0.80, and with a mean phonon of 22 meV the length √(ħ/2mω) is 29.1 Å. The polaron is bound by 17.7 meV, and its mass is 0.19. With the band's anisotropy, the coupling is taken to add to the polaron's mass as α = 1.10 would in a round band. By direction and band, the masses run from about 0.066 to 0.52 or more, so one mass stands for them only roughly. None of these numbers for the electrons counts as a value, since they rest on that soft vibration, and since in r²SCAN+rVV10 another valley at a point near k = (0, 0.15, 1), or a flat stretch of the band, lies within 0.05 eV of their edge, and the model leaves that out.", "Holes, at a point near k = (0.01, 0.58, 0.01): the conductivity mass is 0.23, and α uses ⟨√m⟩² = 0.33. Summed over the polar modes, α is 1.02, and with a mean phonon of 22 meV the length √(ħ/2mω) is 22.9 Å. The polaron is bound by 22.5 meV, and its mass is 0.31. With the band's anisotropy, the coupling is taken to add to the polaron's mass as α = 1.52 would in a round band. By direction and band, the masses run from about 0.089 to 0.96 or more, so one mass stands for them only roughly. None of these numbers for the holes counts as a value, since they rest on that soft vibration, and since in r²SCAN+rVV10 another valley at the zone-boundary point k = (0.5, 0.5, 0), or a flat stretch of the band, lies within 0.05 eV of their edge, and the model leaves that out.", "The lowest vibration at Γ, at 6i cm⁻¹, is too near zero to tell whether the crystal would distort.", "With so narrow a calculated gap, ε∞ and a light band's mass can be far off, and the polarons' values with them.", "The remaining notes are on the crystal's structure and ground state.", "Another structure of this formula, one built by analogy with a form of Bi₂Te₂Se, in space group R-3m, lies 39 meV per atom below the crystal."]}, "run_times": {"this_property": ["r²SCAN+rVV10 finite-difference Γ-point phonons with their ground state, 2 runs (5 atoms): 24 s (160 k-points) and 70 s (576 k-points) on 16 vCPUs (AMD EPYC).", "r²SCAN DFPT permittivity and Born charges with their ground state (5 atoms, 160 k-points, 1,960-point k-mesh for the density and further k-points of its own for the field's response): 86 s on 16 vCPUs (AMD EPYC).", "r²SCAN+rVV10 single point with band energies, 6 runs (5 atoms, 64 k-points): from 6 s (bands at 1 k-point) to 11 s (bands at 91 k-points) on 4 vCPUs (AMD EPYC), summing to 46 s.", "r²SCAN+rVV10 single point with band energies (5 atoms, 64 k-points, bands at 393 k-points): 12 s on 16 vCPUs (AMD EPYC).", "Together these used 54 vCPU-minutes."]}}